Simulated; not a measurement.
{"formula": "RbFeMo2O8", "space_group": "P-3m1", "property": "relaxed structure and ground state", "method": {"name": "vdW-DF3-opt2", "program": "VASP 6.6.1", "in_general": "The crystal is relaxed with density functional theory in VASP, a plane-wave PAW code, using vdW-DF3-opt2, a nonlocal van der Waals functional, with spin. DFT starts from a learned potential's guess (PET-MAD or PET-OMat) where that lies near the starting structure, and from the starting structure too where the guess goes far. A few collinear magnetic orders are tried wherever a moment survives, and the relaxation keeps the starting symmetry unless such an order lowers it. All this is at 0 K, for perfectly ordered crystals, without zero-point energy, spin–orbit coupling or a Hubbard U. VASP gives the energies, forces and stresses, and our own optimiser moves the atoms and the cell, with the stress corrected for the finite cutoff.", "caveats": ["This functional's exchange is a GGA's, which makes a magnetic insulator's gap far too narrow, or closes it. In our test rev-vdW-DF2 gave NiCl₂ 1.0 eV, where HSE06 gave 4.2."]}, "notes": ["This functional's exchange is a GGA's, which makes a magnetic insulator's gap far too narrow, or closes it. In our test rev-vdW-DF2 gave NiCl₂ 1.0 eV, where HSE06 gave 4.2."], "caution": "Some of these results are doubtful; see the notes after them.", "structure": {"cell": {"a": 5.71, "c": 7.345}, "sites": [["Rb", "1a", 0, 0, 0], ["Fe", "1b", 0, 0, 0.5], ["Mo", "2d", "1/3", "2/3", 0.2627], ["O", "2d", "1/3", "2/3", 0.0265], ["O", "6i", 0.1616, 0.8384, 0.339]], "relaxed_in": "vdW-DF3-opt2", "starting_structure": "a calculated one from the Materials Project", "before_relaxation": {"space_group": "P-3m1", "cell": {"a": 5.788, "c": 7.877}, "sites": [["Rb", "1a", 0, 0, 0], ["Fe", "1b", 0, 0, 0.5], ["Mo", "2d", "1/3", "2/3", 0.2791], ["O", "2d", "1/3", "2/3", 0.0568], ["O", "6i", 0.1614, 0.8386, 0.3486]]}}, "values": {"volume_Å3_per_atom": 17.29, "density_g_per_cm3": 3.69, "formation_energy_eV_per_atom": -1.997, "band_gap_eV": 1.07, "least_direct_gap_eV": 1.1, "magnetic_order": "antiferromagnetic", "net_spin_moment_μB_per_formula_unit": 0.0, "largest_atomic_spin_moment_μB": 3.75}, "notes_on_the_results": {"notes": ["Relaxed RbFeMo₂O₈: space group P-3m1, 12 atoms in the primitive cell, 17.29 Å³ per atom, 3.69 g/cm³", "Neighbours: Rb has 12 O (6 at 2.96 and 6 at 3.30 Å). Fe has 6 O at 1.99 Å [FeO₆ octahedron]. Mo has 4 O (1 at 1.74 and 3 at 1.79 Å) [MoO₄ tetrahedron]. O1 has 1 Mo at 1.74 Å and 3 Rb at 3.30 Å. O2 has 1 Mo at 1.79 Å, 1 Fe at 1.99 Å (Mo–O–Fe 162°) and 1 Rb at 2.96 Å. The shortest Rb–Fe distance is 3.67 Å, Fe–Mo 3.73 Å and Rb–Mo 3.82 Å.", "Formation energy: −1.997 eV per atom, from bcc Rb (space group Im-3m), ferromagnetic bcc Fe (space group Im-3m), bcc Mo (space group Im-3m) and O₂ molecules.", "Magnetism: antiferromagnetic, with no net moment. Spins are opposed in 2/3 of the Fe–Fe pairs at 5.71 Å and in all at 7.35 Å. The spins form alternating (011) layers, 4.1 Å apart. The moments within atomic spheres, whose radii are about 0.4 of each atom's shortest bond and so grow with it, are Fe ±3.75, O2 ±0.08 μB.", "This is the lowest state found from five collinear starts. On the structure relaxed from parallel spins, rougher runs with fewer k-points give the states these energies in meV per Fe, by the share of Fe–Fe pairs that are opposed: 2/3 at 5.71 Å and none at 7.35 Å, −16.6; this order (2/3 at 5.71 Å and all at 7.35 Å), −12.0; none at 5.71 Å and all at 7.35 Å, −0.5; parallel, 0. With the full k-points, and relaxed only where that promised a gain, this state lies 15.6 meV per Fe below parallel spins. Relaxing this order promised next to no gain, so its structure is the one to which the parallel start relaxed. The list leaves out the state without moments, which lies at +1022.", "By our own fit to the orders' energies, the Fe–Fe pairs at 5.71 Å favour opposed spins, yet this order has 1/3 of them parallel. So a non-collinear order, which this search leaves out, is likely to be lower.", "Band gap (vdW-DF3-opt2): 1.07 eV, indirect. The least direct gap is 1.10 eV. That is in the zone of the magnetic cell, which is twice as large as the crystal's primitive cell and folds its bands."]}, "run_times": {"this_calculation": ["VASP, vdW-DF3-opt2 single point, 7 runs (12 atoms): from 30 s (48 k-points, light settings) to 2.8 min (144 k-points, spin-polarised) on 16 vCPUs, summing to 9.9 min.", "VASP, vdW-DF3-opt2 single point, 6 runs (24 atoms, spin-polarised): from 2.7 min (32 k-points, light settings) to 17 min (48 k-points) on 32 vCPUs (AMD EPYC), summing to 41 min.", "The learned potential PET-OMat, finite-difference Hessian to precondition DFT's relaxation, 3 runs (12 atoms): 8 to 9 s each on 4 vCPUs (Intel Xeon), summing to 25 s.", "VASP, vdW-DF3-opt2 relaxation, 3 runs (12 atoms): from 3.4 min (108 k-points, 3 steps) to 6.3 min (4×4×4 k-mesh, 5 steps) on 16 vCPUs (AMD EPYC), summing to 16 min.", "VASP, vdW-DF3-opt2 single point with band energies (24 atoms, 48 k-points, bands at 119 k-points, spin-polarised): 55 min on 32 vCPUs (AMD EPYC).", "Together these used 58 vCPU-hours."]}}